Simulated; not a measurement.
{"formula": "CuCrZrS4", "space_group": "Imma", "property": "altermagnetism and spin splitting", "method": {"name": "r²SCAN", "program": "dft", "known_error": "Its classing of a given order agreed with a second analysis for all 137 antiferromagnets in our tests, so it is as sure as the calculated order and structure."}, "notes": ["The remaining notes are on the crystal's structure and ground state.", "r²SCAN can choose the wrong magnetic order, or give one to a crystal that really has none."], "caution": "The crystal's structure or ground state is in some doubt; see the notes after the results.", "structure": {"cell": {"a": 7.245, "b": 7.204, "c": 10.112}, "sites": [["Cu", "4e", 0, 0.25, 0.6203], ["Cr", "4a", 0, 0, 0], ["Zr", "4c", 0.25, 0.25, 0.25], ["S", "8h", 0, -0.0006, 0.7581], ["S", "8i", 0.2291, 0.25, 0.9977]], "relaxed_in": "r²SCAN", "starting_structure": "a calculated one from the Materials Project"}, "values": {"is_altermagnet": false, "largest_spin_moment_within_a_sphere_μB": 2.76, "best_other_order_less_best_altermagnet_meV_per_magnetic_atom": -26}, "ground_state": {"method": "r²SCAN", "program": "dft", "energy_above_hull_meV_per_atom": 0, "magnetic_order": "antiferromagnetic"}, "notes_on_the_results": {"notes": ["In the calculated order, spins are parallel out to 3.60 Å, and opposed in all of the Cr–Cr pairs at 6.22 Å and in all at 7.19 Å. The real crystal's pattern can be another.", "It isn't an altermagnet, since a translation takes one spin's atoms to the other's, which makes the two spins' bands the same at every k-point. Of the orders that were searched, the best altermagnet lies 26 meV per Cr higher. That compares the best order of each sort on the structure and k-points of the search's rougher runs, and so leaves out what each gains by relaxing.", "The remaining notes are on the crystal's structure and ground state.", "Without a U, the gap in r²SCAN of a compound with moments on an open d shell can be several times too narrow."]}}